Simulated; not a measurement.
{"formula": "Pd6Pt3Ga", "space_group": "P2_1/m", "property": "plasma frequency and Fermi velocity", "method": {"name": "r²SCAN", "program": "The DFT code and BoltzTraP2 26.3.1", "known_error": "In our tests on 28 metals, its plasma frequencies missed the measured ones by 13% in the median and were mostly too high, most of all in the magnets Fe and FeSn, at 1.7 and 2.6 times the measured."}, "notes": ["BoltzTraP2 interpolated the bands from 10848 irreducible k-points. The sums over the Fermi surface are at 300 K, without spin–orbit coupling. The plasma frequency is Drude's, unscreened. All electrons are taken to have one mean free path λ, which isn't calculated. Correlations that make electrons heavier are left out."], "caution": "Some of these results are doubtful; see the notes after them.", "structure": {"cell": {"a": 8.618, "b": 3.933, "c": 8.79, "beta": 92.39}, "sites": [["Pd", "2e", 0.0461, 0.25, 0.3936], ["Pd", "2e", 0.1561, 0.25, 0.6898], ["Pd", "2e", 0.2296, 0.25, 0.9929], ["Pd", "2e", 0.4504, 0.25, 0.5978], ["Pd", "2e", 0.6516, 0.25, 0.2009], ["Pd", "2e", 0.8739, 0.25, 0.8227], ["Pt", "2e", 0.3446, 0.25, 0.2921], ["Pt", "2e", 0.5526, 0.25, 0.9007], ["Pt", "2e", 0.7502, 0.25, 0.5133], ["Ga", "2e", 0.9359, 0.25, 0.1195]], "relaxed_in": "r²SCAN", "starting_structure": "a calculated one from the Alexandria database"}, "values": {"plasma_frequency_eV": 3.43, "rms_fermi_velocity_1e5_m_per_s": 2.45, "resistivity_times_mean_free_path_1e-16_ohm_m2": 12.0, "lowest_plasma_frequency_eV": 3.3, "highest_plasma_frequency_eV": 3.58, "resistivity_times_mean_free_path_along_best_axis_1e-16_ohm_m2": 10.9, "resistivity_times_mean_free_path_along_worst_axis_1e-16_ohm_m2": 13.1}, "ground_state": {"method": "r²SCAN", "program": "dft", "energy_above_hull_meV_per_atom": 14, "magnetic_order": "none"}, "notes_on_the_results": {"notes": ["The plasma frequency is 3.58 eV along b, 3.41 at 19° from c and 3.30 at 19° from the normal to the bc plane, with a root mean square of 3.43. On their own k-mesh, these sums have 1.12 states per eV and atom at the Fermi level.", "The resistivity times λ is 10.9 × 10⁻¹⁶ Ω m² along b, 12.3 at 16° from c and 13.1 at 16° from the normal to the bc plane, with a harmonic mean of 12.0.", "These figures aren't quite converged: between the two densest k-meshes that were used, the lowest, the middle and the highest plasma frequency differ by 0.12, 0.11 and 0.16 eV, and their root mean square by 4%."]}, "run_times": {"this_property": ["r²SCAN single point with band energies, 42 runs (20 atoms, 168 k-points): from 33 s (bands at 80 k-points) to 3.0 min (bands at 493 k-points) on 16 vCPUs, summing to 57 min.", "BoltzTraP2, band interpolation and Boltzmann transport, 4 runs (20 atoms): from 5 s (17 bands, 80 irreducible k-points) to 14 s (18 bands, 1,403 irreducible k-points) on 4 vCPUs, summing to 32 s.", "BoltzTraP2, band interpolation and Boltzmann transport, 2 runs (20 atoms, 20 bands): 62 s (3,828 irreducible k-points) and 5.1 min (10,848 irreducible k-points) on 32 vCPUs.", "Together these used 18 vCPU-hours."]}}